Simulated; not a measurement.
{"formula": "YInO3", "space_group": "Pnma", "property": "effective masses", "method": {"name": "r²SCAN without spin–orbit coupling or phonons, as the bare bands' conductivity masses, averaged over each edge's carriers at 300 K", "program": "The DFT code and BoltzTraP2 26.3.1", "known_error": "In our tests against HSE06 with spin–orbit coupling, r²SCAN's mean masses were 8% off for the electrons of 12 semiconductors and 13% off for the holes of nine, which were mostly too light."}, "notes": ["A carrier's mass is the harmonic mean over directions.", "The distance to the next band is the least at one k-point, among the states within 0.1 eV of the edge.", "The remaining notes are on the crystal's structure and ground state.", "The gap in r²SCAN is typically 20 to 30% too narrow, by our tests."], "caution": "The crystal's structure or ground state is in some doubt; see the notes after the results.", "structure": {"cell": {"a": 5.809, "b": 8.117, "c": 5.483}, "sites": [["Y", "4c", 0.065, 0.25, 0.4771], ["In", "4a", 0, 0, 0], ["O", "4c", 0.4309, 0.25, 0.6429], ["O", "8d", 0.1913, 0.5744, 0.6872]], "relaxed_in": "r²SCAN", "starting_structure": "a calculated one from the Materials Cloud three-dimensional crystals database, as copied in the data set Massive Atomic Diversity"}, "values": {"electron_mass_mₑ": 0.4, "electron_masses_by_direction_mₑ": {"along a": 0.38, "along c": 0.4, "along b": 0.42}, "electron_density_of_states_mass_mₑ": 0.39, "effective_density_of_conduction_states_at_300_K_per_cm3": 6.2e+18, "conduction_bottom_at": "Γ", "distance_to_the_next_conduction_band_eV": 2.07, "hole_mass_mₑ": 1.4, "hole_masses_by_direction_mₑ": {"along a": 0.77, "along c": 1.7, "along b": 3.0}, "hole_density_of_states_mass_mₑ": 1.5, "effective_density_of_valence_states_at_300_K_per_cm3": 4.5e+19, "valence_top_at": "Γ", "distance_to_the_next_valence_band_eV": 0.08}, "ground_state": {"method": "r²SCAN", "program": "dft", "energy_above_hull_meV_per_atom": 44, "magnetic_order": "none"}, "notes_on_the_results": {"notes": ["The remaining notes are on the crystal's structure and ground state.", "Another structure of this formula, a measured one (COD 4031663) in space group P6_3cm, lies 40 meV per atom below the crystal."]}, "run_times": {"this_property": ["r²SCAN single point with band energies, 6 runs (20 atoms, 36 k-points): from 7 s (bands at 39 k-points) to 34 s (bands at 320 k-points) on 16 vCPUs, summing to 1.9 min.", "BoltzTraP2, band interpolation and Boltzmann transport (20 atoms, 6 bands, 342 irreducible k-points): 11 s on 4 vCPUs (AMD EPYC).", "Together these used 30 vCPU-minutes."]}}